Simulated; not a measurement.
{"formula": "Sc3Cu2Ga3", "space_group": "Cmcm", "property": "orbital make-up of the electronic states", "method": {"name": "r²SCAN, with Löwdin's projections of the states", "program": "our DFT code", "known_error": "In our tests on 61 crystals, our DFT code and VASP agreed within 0.05 eV on a centre and 1 point on a share nine times in ten, but another choice of orbitals often changes a share by 10 to 60% of itself, and typically moves a centre by 0.1 eV, or by 0.3 for an early metal's d and 0.7 for a metal's p."}, "notes": ["Our DFT code projects the states on free atoms' orbitals, made orthogonal by Löwdin's method, and our own script averages over energy, so counts and shares are approximate.", "A shell's centre is the mean energy of the middle 80% of its filled states, over all its element's atoms, and its marks are the means around their 10% and 90% points. Its count includes its share of the bonds, so a formally empty shell has one too.", "Energies are from the Fermi level, and states are counted down to −12 eV, or −17 for Sc 3d, Ga 4s and Ga 4p. A shell may have gaps between its marks, so its centre is a mean and needn't be a level. Weight in a distant band can pull a mark far out, and the centre too.", "Densities of states are of both spins, and are converged to about 5%, except beside narrow peaks and in dips. Those at the Fermi level are averaged over about 0.1 eV, so beside a steep edge they take in its tail.", "The rest of the states lies in shells that aren't named, such as most elements' outer s, or in no orbital, as between the atoms. Most metals' empty p shells aren't projected on, so their neighbours' counts and shares take in part of that weight.", "The d shell of Sc is wide enough to take in part of the neighbours' states, so its weight in the filled states and at the Fermi level can be too high."], "structure": {"cell": {"a": 4.114, "b": 9.873, "c": 13.617}, "sites": [["Sc", "4c", 0, 0.143, 0.25], ["Sc", "8f", 0, 0.4127, 0.1095], ["Cu", "8f", 0, 0.2934, 0.6021], ["Ga", "4c", 0, 0.8519, 0.25], ["Ga", "8f", 0, 0.1175, 0.0395]], "relaxed_in": "r²SCAN", "starting_structure": "a calculated one from the Alexandria database"}, "values": {"filled_shells": {"Sc 3d": {"electrons_per_atom": 1.8, "centre_eV": -1.7, "lower_mark_eV": -5.4, "upper_mark_eV": -0.2}, "Cu 3d": {"electrons_per_atom": 9.6, "centre_eV": -3.48, "lower_mark_eV": -4.1, "upper_mark_eV": -2.7}, "Ga 4s": {"electrons_per_atom": 1.2, "centre_eV": -6.58, "lower_mark_eV": -8.7, "upper_mark_eV": -2.4}, "Ga 4p": {"electrons_per_atom": 2.8, "centre_eV": -2.37, "lower_mark_eV": -5.8, "upper_mark_eV": -0.5}}, "states_at_the_fermi_level_per_eV_per_atom": 0.46, "mean_states_per_eV_per_atom_in_ranges_from_the_fermi_level": {"−1.5 to 0 eV": 0.63, "−0.3 to 0 eV": 0.55, "0 to 0.3 eV": 0.43, "0 to 1.5 eV": 0.59}, "shares_at_the_fermi_level_percent": {"Sc 3d": 58, "Ga 4p": 28, "Cu 3d": 6, "Ga 4s": 1, "the rest": 7}, "states_at_the_fermi_level_per_eV_per_atom_of_its_element": {"Sc 3d": 0.71, "Cu 3d": 0.1, "Ga 4s": 0.018, "Ga 4p": 0.34}}, "ground_state": {"method": "r²SCAN", "program": "our DFT code", "energy_above_hull_meV_per_atom": 17, "magnetic_order": "none"}, "notes_on_the_results": {"notes": ["Within 1.5 eV of the Fermi level the density of states, per eV and atom and averaged over about 0.1 eV, is highest (0.88) at +0.45 eV. It stays above half of that from +0.23 to +0.97 eV. Within 1.5 eV of the Fermi level it is lowest (0.33) at +1.15 eV."]}, "run_times": {"this_property": ["Our DFT code, r²SCAN single point with density of states (16 atoms, 243 k-points, 1,445-point k-mesh for the density of states): 75 s on 16 vCPUs (AMD EPYC)."]}}